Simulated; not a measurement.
{"formula": "SnS2", "space_group": "Fd-3m", "property": "electronic permittivity and Born charges", "method": {"name": "HSE06 perturbation theory, with the ions held, on the structure from r²SCAN", "program": "dft", "known_error": "In our tests of HSE06 on 19 crystals without moments, the electronic permittivity was typically 2% from the measured one, and at worst 35% too low."}, "notes": ["The indices and the reflectance, at normal incidence, hold well below the gap and above the vibrations, and the polarisability is by Clausius and Mossotti's relation.", "Tensors have x along a and y in the plane of a and b, and a Born tensor is that of the atom at its site's listed position, with a row for each direction of the field.", "The structure's stability wasn't tested in HSE06.", "The values leave out spin–orbit coupling.", "The remaining notes are on the crystal's structure and ground state.", "The gap in r²SCAN is typically 20 to 30% too narrow, by our tests."], "values": {"electronic_permittivity": 6.19, "refractive_index": 2.49, "principal_refractive_indices": [2.488, 2.488, 2.488], "birefringence": 0.0, "reflectance_below_the_gap": 0.182, "electronic_polarisability_Å3_per_formula_unit": 10.8, "electronic_permittivity_tensor": [[6.19, 0, 0], [0, 6.19, 0], [0, 0, 6.19]], "born_charges_e": [{"site": "Sn", "mean": 3.85, "tensor": [[3.85, 1.17, 1.17], [1.17, 3.85, 1.17], [1.17, 1.17, 3.85]]}, {"site": "S", "mean": -1.93, "tensor": [[-1.93, 0.35, 0.35], [0.35, -1.93, 0.35], [0.35, 0.35, -1.93]]}]}, "measured": ["Measured on SnS2 (P-3m1): electronic permittivity 7.6 (in the basal plane).", "Measured on SnS2 (P-3m1): electronic permittivity 7.6 (in the basal plane, infrared reflectivity).", "Measured on SnS2 (P-3m1): refractive index 2.16 (along c).", "Measured on SnS2 (P-3m1): refractive index 2.85 (in the basal plane).", "Measured on SnS2 (P-3m1): refractive index 2.16 (at 589 nm, least principal value).", "Measured on SnS2 (CdI2 type, P-3m1): size of the birefringence 0.69 (single crystal, at 690 nm)."], "structure": {"origin_choice": 2, "cell": {"a": 10.44}, "sites": [["Sn", "16c", 0, 0, 0], ["S", "32e", 0.2469, 0.2469, 0.2469]], "relaxed_in": "r²SCAN", "starting_structure": "a calculated one from the Materials Project"}, "ground_state": {"method": "r²SCAN", "program": "dft", "energy_above_hull_meV_per_atom": 0, "magnetic_order": "none"}, "run_times": {"this_property": ["HSE06 single point (12 atoms, 16 k-points): 14 s on 16 vCPUs (AMD EPYC).", "HSE06 DFPT permittivity and Born charges with their ground state (12 atoms, 16 k-points, 32-point k-mesh for the field's response in a reduced basis, 2×2×2 k-mesh for the exact exchange in that response): 12 min on 16 vCPUs (AMD EPYC).", "Together these used 3.2 vCPU-hours."]}}